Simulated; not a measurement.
{"formula": "CuGaO2", "space_group": "R-3m", "property": "effective masses", "method": {"name": "r²SCAN without spin–orbit coupling or phonons, as the bare bands' conductivity masses, averaged over each edge's carriers at 300 K", "program": "The DFT code and BoltzTraP2 26.3.1"}, "notes": ["A carrier's mass is the harmonic mean over directions.", "The distance to the next band is the least at one k-point, among the states within 0.1 eV of the edge.", "Coordinates of k are in the reciprocal axes of the conventional cell.", "The remaining notes are on the crystal's structure and ground state.", "r²SCAN puts Cu's and Ag's filled d levels too high, so such a compound's gap is typically 0.8 to 1.5 eV too narrow, and can close."], "caution": "Some of these results are doubtful; see the notes after them.", "values": {"electron_mass_mₑ": 0.5, "electron_masses_by_direction_mₑ": {"in the ab plane": 0.57, "along c": 0.4}, "electron_density_of_states_mass_mₑ": 0.5, "effective_density_of_conduction_states_at_300_K_per_cm3": 8.9e+18, "conduction_bottom_at": "Γ", "distance_to_the_next_conduction_band_eV": 4.0, "hole_mass_mₑ": 2.0, "hole_masses_by_direction_mₑ": {"in the ab plane": 1.6, "along c": 4.3}, "hole_density_of_states_mass_mₑ": 14, "effective_density_of_valence_states_at_300_K_per_cm3": 1.3e+21, "valence_top_at": "near k = (0.14, 0.43, 1)", "distance_to_the_next_valence_band_eV": 0.71}, "structure": {"cell": {"a": 2.966, "c": 17.148}, "sites": [["Cu", "3a", 0, 0, 0], ["Ga", "3b", 0, 0, 0.5], ["O", "6c", 0, 0, 0.1079]], "relaxed_in": "r²SCAN", "starting_structure": "a calculated one from the Materials Project"}, "ground_state": {"method": "r²SCAN", "program": "dft", "energy_above_hull_meV_per_atom": 0, "magnetic_order": "none"}, "notes_on_the_results": {"notes": ["HSE06 puts the valence top near k = (0.27, 0.33, 1.48), so the holes' masses may differ from these.", "The gap of these bands, 1.30 eV, is well under HSE06's with spin–orbit coupling, 2.44, so their edges may be other states than the real ones, or have other shapes."], "on_the_method": {"known_error": "These bands' gap is far from HSE06's, which our tests don't cover, and a light band's mass can then be off by a factor of two or more."}}, "run_times": {"this_property": ["r²SCAN single point with band energies, 6 runs (4 atoms, 256 k-points): from 2 s (bands at 144 k-points) to 3 s (bands at 320 k-points) on 4 vCPUs (AMD EPYC), summing to 16 s.", "BoltzTraP2, band interpolation and Boltzmann transport (4 atoms, 2 bands, 663 irreducible k-points): 21 s on 4 vCPUs (AMD EPYC).", "Together these used 2.5 vCPU-minutes."]}}